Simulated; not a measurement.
{"material": "A free film of tetragonal (P4₂/nmc) Hf0.5Zr0.5O2 with (100) faces, 8 layers of cations thick, at -1.5% biaxial strain, bare", "series": ["A free film of tetragonal (P4₂/nmc) Hf0.5Zr0.5O2 with (100) faces, 8 layers of cations thick, bare. What changes is the strain.", "A free film of a compound in the phase tetragonal (P4₂/nmc) with (100) faces, 8 layers of cations thick, at -1.5% biaxial strain, bare. What changes is the compound.", "A free film of Hf0.5Zr0.5O2 with faces that come from the fluorite cube's {110}, 8 layers of cations thick, at -1.5% biaxial strain, bare. What changes is the phase and its face."], "method": "Plane-wave PAW DFT in VASP 6.6.1, with static nuclei and a 600 eV cutoff, on a neutral periodic film of Hf8Zr8O32 with 14 Å of vacuum and a dipole correction. It was cut from the crystal's r²SCAN+rVV10 structure (indexed on a cell of 3.580, 3.580 and 5.181 Å at 90.0°, 90.0° and 90.0°), with a face of 5.103 × 7.053 Å at 90.0°. Hf and Zr fill alternate planes, which cross the film. Energies are on a 2×1 k-mesh that is shifted off Γ. Levels are on a 2×2 one with Γ, which can miss a band's edge, and so are HSE06's energies, as differences from r²SCAN+rVV10's. One-shot HSE06 is HSE06's energy and levels on r²SCAN+rVV10's orbitals, without self-consistency. There is no vibrational energy, substrate or electrode. The learned potential PET-MAD, with an electrostatic term of ours, relaxed 232 arrangements of a face on 1 cut between the layers of cations, with the inside held, and then 35 whole films. It also relaxed 17 starts made from the forms that like films take at another thickness or strain, in a smaller cell or in a like compound, or from its own with Hf and Zr exchanged. With steps from PET-MAD, r²SCAN+rVV10 relaxed 6 structures, and this is the lowest. The others ended +0.00, +0.57, +0.58, +0.58 and +0.61 eV from it. One that only DFT keeps may have little or no barrier against leaving its phase. No larger cell was searched, and no other phase unless this film or a like one fell into it. Every atom was free, with no symmetry. The other functionals' values are single points on that structure and on its crystal's. By our own marks, a film keeps its phase if at most a twentieth of its middle layers' bonds break, as few are new, and as vectors they lie within 0.3 Å of the crystal's on average, and keep 40% of the differences between their lengths. A bond that moves by over 1.2 Å counts as broken.", "known_errors": ["r²SCAN+rVV10's bare surface energies, as means over Wulff shapes, against 17 measured on oxides, nearly all by calorimetry on powders: 28% off on average (our mark is 25%), and 7 are too large in size; the changes between them are 79% off (mark 50%), and 37 of 49 go the right way. This missed our marks. The measurements disagree too: monoclinic ZrO2 has 3.45 J/m² by its heat of solution (Radha et al., 2009), and 1.93 by that of adsorbing water (Drazin and Castro, 2015).", "r²SCAN+rVV10's shifts of the outer atoms, against 18 from diffraction on TiO2, Al2O3, MgO and ZnO: 64% off on average (our mark is 40%), and 12 are too large in size; 16 of 18 have the right sign. This missed our marks.", "The crystals' ionisation energies in HSE06, one-shot or self-consistent, against 9 from photoemission on oxides and GaN: 7% off on average (our mark is 10%), and 3 are too large in size; the changes between them are 71% off (mark 50%), and 24 of 27 go the right way. This missed our marks.", "A search with twice the effort, from another seed, found a lower form, by over 0.02 J/m², in 0 of 40 bare films that keep their phase. The largest gain was 0.00 J/m², or 0% of their mean surface energy.", "The records give the forms so found, but a film with no such start may have missed as much.", "In PBEsol, Quantum ESPRESSO's energies for each area differ from VASP's by 1.1% on average, in 82 of our bare films.", "On average over the 306 of our bare Hf0.5Zr0.5O2 films that had both, one-shot HSE06 differs from self-consistent HSE06 by 0.2% in the energy for each area, +0.05 eV (+0.6%) in the ionisation energy and +0.13 eV (+2.4%) in the gap."], "doubts": ["Some of these results are doubtful; see the notes after them."], "thickness_at_the_crystal's_density_nm": 1.45, "r²SCAN+rVV10_phase": "Of the 96 bonds that its middle has as cut, it has broken 12, and it has made 0 new. As vectors they lie 0.37 Å from the crystal's, and have 134% of the differences between their lengths. The coordination there is 6.5. So it has left its phase, as it was cut. Of the compound's crystals that we calculated, each turned and strained to fit, the nearest to its middle is tetragonal (P4₂/nmc), with the atoms a root-mean-square 0.21 Å off, and the next is polar orthorhombic (Pca2₁), at 0.45 Å. That is no close fit.", "energies": {"about": "The film's energy over that of its crystal under the same strain, for the area of its two faces, so it's their mean.", "excess_energy_J_per_m2": {"r²SCAN+rVV10": 1.614, "r²SCAN": 1.325, "PBEsol": 1.215, "LDA": 1.495, "one-shot HSE06": 1.175, "HSE06": 1.173, "spread_as_percent_of_the_main_value": 27}, "the_compound's_usual_phase": "monoclinic (P2₁/c)", "the_film's_energy_over_that_phase's_crystal_meV_per_cation": {"r²SCAN+rVV10": 562.8, "r²SCAN": 507.0, "PBEsol": 457.9, "LDA": 495.1, "one-shot HSE06": 470.0, "HSE06": 467.8}, "its_own_crystal's_part_of_that_meV_per_cation": {"r²SCAN+rVV10": 109.5, "r²SCAN": 135.0, "PBEsol": 116.8, "LDA": 75.4, "one-shot HSE06": 140.1, "HSE06": 138.5}}, "r²SCAN+rVV10_stress": {"about": "The film's stress beyond its crystal's, as the mean of its two faces. It's positive where a face would shrink, and x is along the cell's first axis.", "excess_stress_N_per_m": {"xx": -7.13, "yy": 9.82, "xy": -0.07}, "the_crystal's_own_GPa": {"xx": -5.65, "yy": -4.36, "xy": 0.04}}, "levels_eV": {"the_top's_vacuum_over_the_bottom's": {"r²SCAN+rVV10": 0.0, "r²SCAN": 0.0, "PBEsol": 0.0, "LDA": 0.0, "HSE06": 0.0}, "about_the_edges": "Against the vacuum beside each face. The film's own edges are its last filled and first empty levels, wherever in the film they lie.", "the_film's_own_edges": {"r²SCAN+rVV10": {"top": {"ionisation_energy": 5.84, "electron_affinity": 1.94}, "bottom": {"ionisation_energy": 5.85, "electron_affinity": 1.94}, "gap": 3.91}, "one-shot HSE06": {"top": {"ionisation_energy": 6.61, "electron_affinity": 1.51}, "bottom": {"ionisation_energy": 6.61, "electron_affinity": 1.52}, "gap": 5.09}, "HSE06": {"top": {"ionisation_energy": 6.54, "electron_affinity": 1.55}, "bottom": {"ionisation_energy": 6.55, "electron_affinity": 1.55}, "gap": 4.99}}}, "r²SCAN+rVV10_structure": {"about": "Coordinations are Hoppe's effective ones, with their weighted bond lengths. An anion's charge is Bader's, with its hydrogens'. A face's anions are those down to 1.2 Å under its outer layer of cations.", "space_group_within_0.05_A": "P-1", "its_cut_leaves_two_like_faces": true, "the_crystal": {"coordination": 7.0, "bond_A": 2.152, "bader_charge_e": 2.68, "anions": ["8 O on 4 cations at 2.20 Å, -1.34 e"]}, "layers_of_cations_from_the_top": {"coordination": [5.7, 6.7, 6.5, 6.6, 6.5, 6.5, 6.7, 5.7], "bond_A": [2.101, 2.129, 2.114, 2.123, 2.122, 2.114, 2.129, 2.101], "bader_charge_e": [2.61, 2.64, 2.65, 2.66, 2.66, 2.65, 2.64, 2.61]}, "spacings_between_them_A": [1.216, 2.462, 1.37, 2.346, 1.37, 2.461, 1.216], "their_changes_from_the_crystal's_percent": [-32.9, 35.9, -24.4, 29.5, -24.4, 35.8, -32.9], "each_face's_anions_and_any_foreign_ones_inside": {"top": ["4 O on 3 cations at 2.13 Å, -1.31 e"], "bottom": ["4 O on 3 cations at 2.13 Å, -1.31 e"]}, "cell_A": [[5.103, 0.0, 0.0], [0.0, 7.053, 0.0], [0.0, 0.0, 27.2]], "fractional_positions": {"O": "0.4420 0.5037 0.7428; 0.4388 0.9967 0.7427; 0.9650 0.5023 0.7403; 0.9642 0.9978 0.7398; 0.4844 0.2525 0.6753; 0.4795 0.7477 0.6735; 0.9692 0.7476 0.6700; 0.9731 0.2528 0.6700; 0.7809 0.4975 0.6052; 0.7861 0.0027 0.6048; 0.2774 0.0030 0.6013; 0.2709 0.4977 0.6003; 0.3482 0.7528 0.5360; 0.3400 0.2476 0.5348; 0.8315 0.2483 0.5330; 0.8375 0.7523 0.5327; 0.6626 0.9982 0.4672; 0.6686 0.5023 0.4669; 0.1600 0.5029 0.4651; 0.1518 0.9977 0.4640; 0.2292 0.2528 0.3996; 0.2227 0.7475 0.3986; 0.7140 0.7479 0.3951; 0.7192 0.2530 0.3948; 0.5272 0.4976 0.3300; 0.5311 0.0030 0.3300; 0.0207 0.0028 0.3265; 0.0159 0.4980 0.3248; 0.5360 0.7526 0.2602; 0.5352 0.2483 0.2596; 0.0614 0.7537 0.2573; 0.0582 0.2468 0.2572", "Zr": "0.2150 0.2517 0.7292; 0.7030 0.9992 0.6840; 0.0715 0.7514 0.5936; 0.5488 0.4991 0.5430; 0.9513 0.2514 0.4570; 0.4286 0.9991 0.4064; 0.7973 0.7512 0.3160; 0.2852 0.4988 0.2708", "Hf": "0.2149 0.7489 0.7282; 0.7055 0.5010 0.6840; 0.0662 0.2493 0.5934; 0.5536 0.0014 0.5433; 0.9465 0.7491 0.4567; 0.4339 0.5012 0.4066; 0.7947 0.2495 0.3160; 0.2853 0.0016 0.2718"}}, "notes_on_the_results": {"doubts": ["This film has left the phase that it was cut from, so its values are those of what it became, and its energy for each area isn't that phase's surface energy. "]}, "run_times": ["a crystal's r²SCAN+rVV10 relaxation in VASP, with steps from PET-MAD, 6 runs (12 to 24 atoms): 246 to 776 s each on 16 vCPUs (AMD EPYC, Intel Xeon).", "a crystal's r²SCAN+rVV10 relaxation in VASP, with steps from PET-MAD (12 atoms): 1,086 s on 8 vCPUs (AMD EPYC).", "a search of the faces with the learned potential PET-MAD, 2 runs (48 atoms): 135 to 207 s each on 16 vCPUs (Intel Xeon).", "a film's r²SCAN+rVV10 relaxation in VASP, with steps from PET-MAD, 7 runs (48 atoms): 280 to 2,117 s each on 16 vCPUs (AMD EPYC, Intel Xeon).", "relaxations with the learned potential PET-MAD, 2 runs (48 atoms): 71 to 96 s each on 8 vCPUs (AMD EPYC, Intel Xeon).", "a film's single points in VASP, in r²SCAN+rVV10, r²SCAN, PBEsol and the LDA, with Bader's charges by critic2 (48 atoms): 688 s on 16 vCPUs (Intel Xeon).", "a film's one-shot HSE06 single point in VASP, after one in r²SCAN+rVV10 (48 atoms): 564 s on 16 vCPUs (Intel Xeon).", "a film's HSE06 single point in VASP, after one in r²SCAN+rVV10 (48 atoms): 6,512 s on 32 vCPUs (AMD EPYC).", "a crystal's single points in VASP, in r²SCAN+rVV10, r²SCAN, PBEsol and the LDA, with Bader's charges by critic2, 2 runs (12 atoms): 146 to 167 s each on 8 vCPUs (AMD EPYC, Intel Xeon).", "a crystal's one-shot HSE06 single point in VASP, after one in r²SCAN+rVV10, 4 runs (12 atoms): 121 to 210 s each on 8 vCPUs (AMD EPYC, Intel Xeon).", "a crystal's HSE06 single point in VASP, after one in r²SCAN+rVV10, 4 runs (12 atoms): 652 to 1,375 s each on 32 vCPUs (AMD EPYC, Intel Xeon).", "a crystal's single points in VASP, in r²SCAN+rVV10, r²SCAN, PBEsol and the LDA, with Bader's charges by critic2, 2 runs (12 atoms): 173 to 322 s each on 16 vCPUs (AMD EPYC)."]}